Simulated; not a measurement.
{"formula": "LaYGa3", "space_group": "Cmcm", "property": "orbital make-up of the electronic states", "method": {"name": "r²SCAN, with Löwdin's projections of the states", "program": "our DFT code", "known_error": "In our tests on 61 crystals, our DFT code and VASP agreed within 0.05 eV on a centre and 1 point on a share nine times in ten, but another choice of orbitals often changes a share by 10 to 60% of itself, and typically moves a centre by 0.1 eV, or by 0.3 for an early metal's d and 0.7 for a metal's p."}, "notes": ["Our DFT code projects the states on free atoms' orbitals, made orthogonal by Löwdin's method, and our own script averages over energy, so counts and shares are approximate.", "A shell's centre is the mean energy of the middle 80% of its filled states, over all its element's atoms, and its marks are the means around their 10% and 90% points. Its count includes its share of the bonds, so a formally empty shell has one too.", "Energies are from the Fermi level, and states are counted down to −12 eV, or −17 for La 5d, Y 4d, Ga 4s and Ga 4p. A shell may have gaps between its marks, so its centre is a mean and needn't be a level. Weight in a distant band can pull a mark far out, and the centre too.", "Densities of states are of both spins, and are converged to about 5%, except beside narrow peaks and in dips. Those at the Fermi level are averaged over about 0.1 eV, so beside a steep edge they take in its tail.", "The rest of the states lies in shells that aren't named, such as most elements' outer s, or in no orbital, as between the atoms. Most metals' empty p shells aren't projected on, so their neighbours' counts and shares take in part of that weight.", "The d shells of La and Y are wide enough to take in part of the neighbours' states, so their weight in the filled states and at the Fermi level can be too high.", "The f shell of La is empty in the free atom, so its count is mixed in from other states, and its weight in the filled states and at the Fermi level depends much on the projection."], "values": {"filled_shells": {"La 5d": {"electrons_per_atom": 2.0, "centre_eV": -1.74, "lower_mark_eV": -6.6, "upper_mark_eV": -0.3}, "La 4f": {"electrons_per_atom": 0.1, "centre_eV": -1.35, "lower_mark_eV": -4.7, "upper_mark_eV": -0.2}, "Y 4d": {"electrons_per_atom": 1.8, "centre_eV": -1.57, "lower_mark_eV": -5.7, "upper_mark_eV": -0.2}, "Ga 4s": {"electrons_per_atom": 1.0, "centre_eV": -6.44, "lower_mark_eV": -8.4, "upper_mark_eV": -3.1}, "Ga 4p": {"electrons_per_atom": 2.3, "centre_eV": -2.1, "lower_mark_eV": -6.5, "upper_mark_eV": -0.5}}, "states_at_the_fermi_level_per_eV_per_atom": 0.39, "mean_states_per_eV_per_atom_in_ranges_from_the_fermi_level": {"−1.5 to 0 eV": 0.79, "−0.3 to 0 eV": 0.49, "0 to 0.3 eV": 0.44, "0 to 1.5 eV": 0.42}, "shares_at_the_fermi_level_percent": {"Y 4d": 35, "La 5d": 34, "Ga 4p": 25, "La 4f": 2, "Ga 4s": 1, "the rest": 3}, "states_at_the_fermi_level_per_eV_per_atom_of_its_element": {"La 5d": 0.66, "La 4f": 0.045, "Y 4d": 0.68, "Ga 4s": 0.008, "Ga 4p": 0.16}}, "structure": {"cell": {"a": 4.429, "b": 25.72, "c": 4.206}, "sites": [["La", "4c", 0, 0.0746, 0.25], ["Y", "4c", 0, 0.7969, 0.25], ["Ga", "4c", 0, 0.3784, 0.25], ["Ga", "4c", 0, 0.4756, 0.25], ["Ga", "4c", 0, 0.678, 0.25]], "relaxed_in": "r²SCAN", "starting_structure": "a calculated one from the Alexandria database"}, "ground_state": {"method": "r²SCAN", "program": "our DFT code", "energy_above_hull_meV_per_atom": 5, "magnetic_order": "none"}, "notes_on_the_results": {"notes": ["Within 1.5 eV of the Fermi level the density of states, per eV and atom and averaged over about 0.1 eV, is highest (1.22) at −0.80 eV. It stays above half of that from −1.18 to −0.28 eV. Within 1.5 eV of the Fermi level it is lowest (0.33) at +1.15 eV."]}, "run_times": {"this_property": ["Our DFT code, r²SCAN single point with density of states (10 atoms, 576 k-points, 3,600-point k-mesh for the density of states): 69 s on 16 vCPUs (AMD EPYC)."]}}